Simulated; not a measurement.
{"formula": "Sc4RhTe", "space_group": "Pnma", "property": "relaxed structure and formation energy", "method": {"name": "r²SCAN", "program": "dft", "known_error": "On alloys and other crystals with few anions or none in our tests, it missed measured formation enthalpies by 0.05 eV per atom and volumes by 1.5% on average. Its competing phases and elements may have used any of our builds. Put on one zero, their energies agreed within 0.13 meV per atom in nine of ten, but about one magnetic run in fifty ended in another state."}, "notes": ["A learned potential took the relaxation's first steps, and DFT finished it. No distortion of lower symmetry was looked for, except any that an order of spins or orbitals brings, so the crystal may be unstable against one.", "The values with spin–orbit coupling rest on a further run, with no atom moved. All the others leave it out.", "The hull is built from a list of measured and predicted phases of these elements, in the same method. Most of those were relaxed by a learned potential and then loosely by DFT, which in a few left the potential's cell as it was.", "In our tests the cohesive energies of 22 transition metals missed by 0.4 eV per atom on average, and a compound carries its elements' errors in proportion.", "The states at the Fermi level are averaged over about 0.1 eV.", "A label such as Sc1 counts that element's sites, in the structure's order.", "The formation energy is relative to hcp Sc (ferromagnetic in r²SCAN, unlike the real metal; the moments lower that metal by about 40 meV per Sc atom), fcc Rh and trigonal Te.", "Our list of phases has no other structure of this formula, so none was compared."], "values": {"formation_energy_eV_per_atom": -0.84, "energy_above_hull_meV_per_atom": 0, "cohesive_energy_eV_per_atom": 4.81, "band_gap_eV": 0.0, "states_at_fermi_level_per_eV_per_atom": 0.7, "unenhanced_sommerfeld_coefficient_mJ_per_K2_per_mol_of_atoms": 1.65, "density_g_per_cm3": 5.26, "volume_Å3_per_atom": 21.58, "magnetic_order": "none", "formation_energy_with_spin_orbit_eV_per_atom": -0.836, "band_gap_with_spin_orbit_eV": 0.0, "states_at_fermi_level_with_spin_orbit_per_eV_per_atom": 0.7, "dimensions_of_bonding": 3, "is_polar": false, "nearest_neighbours_Å": {"Sc–Rh": 2.68, "Sc–Te": 2.98}, "neighbours": {"Sc1": "3 Rh (2 at 2.74 and 1 at 2.90 Å), 1 Te at 2.98 Å and 8 Sc at 3.06 to 3.44 Å", "Sc2": "2 Rh at 2.68 Å (90° apart), 2 Te at 3.00 and 3.06 Å and 8 Sc at 3.06 to 3.55 Å", "Sc3": "3 Rh (2 at 2.73 and 1 at 2.89 Å), 2 Te at 3.25 Å and 8 Sc at 3.35 to 3.55 Å", "Sc4": "4 Te (2 at 2.99 and 2 at 3.01 Å), 6 Sc (2 at 3.23, 2 at 3.25 and 2 at 3.47 Å) and 1 Rh at 3.32 Å", "Rh": "9 Sc (8 at 2.68 to 2.90 and 1 at 3.32 Å)", "Te": "9 Sc at 2.98 to 3.25 Å"}, "shortest_distances_of_other_pairs_Å": {"Rh–Rh": 3.79}, "lowest_mixture_of_other_formulas": [{"formula": "Sc6RhTe2", "space_group": "P-62m", "share_of_atoms": 0.75, "formation_energy_eV_per_atom": -0.868, "structure_is_from": "the Materials Project"}, {"formula": "Sc11Rh4", "space_group": "Fm-3m", "share_of_atoms": 0.179, "formation_energy_eV_per_atom": -0.601, "structure_is_by_analogy": true}, {"formula": "ScRh", "space_group": "Pm-3m", "share_of_atoms": 0.071, "formation_energy_eV_per_atom": -1.075, "structure_is_from": "the Materials Project"}], "energy_above_that_mixture_meV_per_atom": -5}, "structure": {"cell": {"a": 7.586, "b": 3.793, "c": 18.004}, "sites": [["Sc", "4c", 0.0013, 0.25, 0.0671], ["Sc", "4c", 0.3566, 0.25, 0.1476], ["Sc", "4c", 0.3601, 0.25, 0.9503], ["Sc", "4c", 0.4566, 0.25, 0.7114], ["Rh", "4c", 0.2405, 0.25, 0.551], ["Te", "4c", 0.2388, 0.25, 0.31]], "relaxed_in": "r²SCAN", "before_relaxation": {"source": "a calculated one from the Alexandria database", "space_group": "Pnma", "cell": {"a": 7.614, "b": 3.777, "c": 18.077}, "sites": [["Sc", "4c", 0.0009, 0.25, 0.0677], ["Sc", "4c", 0.3583, 0.25, 0.1484], ["Sc", "4c", 0.3607, 0.25, 0.9494], ["Sc", "4c", 0.4563, 0.25, 0.712], ["Rh", "4c", 0.2416, 0.25, 0.5502], ["Te", "4c", 0.2396, 0.25, 0.3101]]}}, "notes_on_the_results": {"notes": ["Through its 1 Te, Sc1 shares corners with 8 Sc (Sc–Te–Sc 65 to 141°). Through their 2 Te, Sc2 and Sc3 each share edges with 2 Sc, and corners with 12 Sc (Sc–Te–Sc 65 to 144°). Through its 4 Te, Sc4 shares edges with 8 Sc, and corners with 16 Sc (Sc–Te–Sc 65 to 141°). That count leaves out Rh.", "The relaxed crystal is itself among the listed phases, one from Alexandria.", "No lower state came from starting with parallel or opposed spins."]}, "run_times": {"relaxation_and_ground_state": ["The learned potential PET-MAD, first guess at the structure, which DFT may not use (24 atoms): 15 s on 4 vCPUs (AMD EPYC).", "r²SCAN single point, 3 runs (24 atoms): from 32 s (64 k-points, light settings) to 2.4 min (20 k-points, spin-polarised) on 4 vCPUs (Intel Xeon), summing to 3.5 min.", "r²SCAN single point, 14 runs: from 16 s (24 atoms, 180 k-points) to 62 s (48 atoms, 30 k-points, spin-polarised, light settings) on 16 vCPUs (AMD EPYC), summing to 6.9 min.", "r²SCAN relaxation (24 atoms, 100 k-points, 7 steps): 45 s on 16 vCPUs (AMD EPYC).", "r²SCAN single point with band energies (24 atoms, 108 k-points, bands at 118 k-points): 39 s on 16 vCPUs (AMD EPYC).", "r²SCAN single point with density of states (24 atoms, 32 k-points, 256-point k-mesh for the density of states): 24 s on 16 vCPUs (AMD EPYC).", "r²SCAN+SOC single point with density of states (24 atoms, 32 k-points, 256-point k-mesh for the density of states): 72 s on 16 vCPUs (AMD EPYC).", "Together these used 2.9 vCPU-hours."]}}